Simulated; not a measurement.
{"formula": "Li2CaPuCl8", "space_group": "P-1", "property": "magnetic ground state among collinear orders", "method": {"name": "r²SCAN+U (U = 1 eV on Pu)", "program": "dft", "known_error": "Our tests don't give its error for the magnetic order of a compound of Np or Pu, and it can choose the wrong order, or give one to a crystal that really has none."}, "notes": ["The moments are spins alone, and a site's is that within a sphere whose radius is about 0.4 of its atom's shortest bond.", "A label such as Cl3 counts that element's sites, in the structure's order.", "The values with spin–orbit coupling rest on a further run, with no atom moved and the spins started along c. All the others leave it out. A small change in an actinide's spin doesn't show that the coupling matters little.", "The moments on plutonium are the spins alone, without the orbital moment, which opposes the spin and is usually as large or larger. The real moments on plutonium, and their order, may be quite different, or they may vanish."], "caution": "Some of these results are doubtful; see the notes after them.", "structure": {"cell": {"a": 6.449, "b": 6.575, "c": 8.277, "alpha": 73.87, "beta": 88.92, "gamma": 78.28}, "sites": [["Li", "2i", 0.4523, 0.3624, 0.173], ["Ca", "1a", 0, 0, 0], ["Pu", "1b", 0, 0, 0.5], ["Cl", "2i", 0.1191, 0.2192, 0.6865], ["Cl", "2i", 0.112, 0.2397, 0.2064], ["Cl", "2i", 0.3688, 0.7492, 0.5586], ["Cl", "2i", 0.383, 0.7375, 0.0545]], "relaxed_in": "r²SCAN+U (U = 1 eV on Pu)", "starting_structure": "a calculated one from the Alexandria database"}, "values": {"magnetic_order": "ferromagnetic", "kind_of_order_is_decided_in_this_method": false, "net_moment_μB_per_formula_unit": 4.0, "magnetisation_T": 0.14, "site_moments_μB": {"Pu": 3.86, "Cl3": -0.03}, "with_spin_orbit": {"sizes_of_spin_moments_μB": {"Pu": 3.67}, "net_spin_moment_μB_per_formula_unit": 3.85}, "without_it_on_the_same_k_points": {"sizes_of_spin_moments_μB": {"Pu": 3.86}, "net_spin_moment_μB_per_formula_unit": 4.0}, "list_of_orders": [{"order": "spins opposed in all of the Pu–Pu pairs at 6.45 Å, none at 6.58 Å and none at 8.28 Å", "energy_meV_per_magnetic_atom": -0.6}, {"order": "spins opposed in none of the Pu–Pu pairs at 6.45 Å, all at 6.58 Å and none at 8.28 Å", "energy_meV_per_magnetic_atom": -0.6}, {"order": "spins opposed in none of the Pu–Pu pairs at 6.45 Å, all at 6.58 Å and all at 8.28 Å", "energy_meV_per_magnetic_atom": -0.6}, {"order": "spins opposed in none of the Pu–Pu pairs at 6.45 Å, none at 6.58 Å and all at 8.28 Å", "energy_meV_per_magnetic_atom": -0.6}, {"order": "parallel spins", "energy_meV_per_magnetic_atom": 0}]}, "ground_state": {"method": "r²SCAN+U", "program": "dft", "energy_above_hull_meV_per_atom": 25}, "notes_on_the_results": {"notes": ["By their coarse meshes of k-points, the list's energies can be several meV off.", "The lowest orders that were compared lie within 1 meV per magnetic atom of each other, so in this method the crystal would order only below about 10 K, if at all, unless other pairs of spins couple more strongly.", "The magnetic order is undecided, since the lowest states are too close to rank with confidence. One of them has opposed spins and no net moment, and the values are for another.", "This is the lowest state found from eight collinear starts. The list's distances and energies, per Pu, are from rougher runs with fewer k-points, on the structure relaxed from parallel spins. With the full k-points, and relaxed only where that promised a gain, the best other state lies within 0.1 meV per Pu of it. The list leaves out further states, from −0.5 up.", "The electrons with a U may settle in several states, and this is the lowest that a search found in this cell."]}}